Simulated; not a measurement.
{"formula": "Cs3BiPu2Te6", "space_group": "C2/m", "property": "band gap", "method": {"name": "HSE06, without phonons or spin–orbit coupling", "program": "dft", "known_error": "We have no test on such magnets, and in our tests on four magnetic dioxides of actinides HSE06 missed the measured gap by 0.3 eV on average."}, "notes": ["Whether the gap is direct is judged in the zone of the magnetic cell, which is twice as large as the crystal's primitive cell and folds its bands.", "Spin–orbit coupling, which is left out, splits a partly filled f shell, and may change this gap markedly.", "The remaining notes are on the crystal's structure and ground state.", "A partly filled 5f shell has several states in r²SCAN, and a calculation can end in one that is up to 0.1 eV per atom above the lowest, with another gap and another ranking of the magnetic orders.", "r²SCAN+rVV10 can choose the wrong magnetic order, or give one to a crystal that really has none."], "caution": "Some of these results are doubtful; see the notes after them.", "values": {"band_gap_eV": 2.19, "gap_type": "indirect", "least_direct_gap_eV": 2.26, "band_gap_with_spin_orbit_eV": null}, "structure": {"cell": {"a": 8.052, "b": 13.821, "c": 9.199, "beta": 106.87}, "sites": [["Cs", "2a", 0, 0, 0], ["Cs", "4g", 0, 0.3338, 0], ["Bi", "2d", 0, 0.5, 0.5], ["Pu", "4h", 0, 0.1669, 0.5], ["Te", "4i", 0.2319, 0, 0.6926], ["Te", "8j", 0.2308, 0.333, 0.6937]], "relaxed_in": "r²SCAN+rVV10", "starting_structure": "a calculated one from the Alexandria database"}, "ground_state": {"method": "r²SCAN+rVV10", "program": "dft", "energy_above_hull_meV_per_atom": 4, "band_gap_eV": 0.91, "band_gap_with_spin_orbit_eV": 0.76, "magnetic_order": "antiferromagnetic"}, "notes_on_the_results": {"notes": ["HSE06's state is the lower of two that were found with the d or f orbitals filled differently, by 110 meV per atom.", "HSE06 with spin–orbit coupling isn't set up here for magnets. The change that the coupling makes in r²SCAN+rVV10 would leave a gap of 2.04 eV, but what it does to this partly filled shell there needn't hold in HSE06.", "The remaining notes are on the crystal's structure and ground state.", "The ground state's moments on plutonium are the spins alone, without the orbital moments that spin–orbit coupling brings. The real moments on plutonium, and their order, may be quite different, or they may vanish.", "In its magnetic order, a distortion strains the crystal by up to 0.3%, which is averaged out in the structure that is given.", "The ground state's band edges weren't searched for again with spin–orbit coupling, so its gap with that may be too wide."]}, "run_times": {"this_property": ["HSE06 single point with band energies, 2 runs (24 atoms, 6 k-points, bands at 8 k-points, spin-polarised): 35 to 36 min each on 32 vCPUs (Intel Xeon).", "PBEsol+U single point, with its SCF unconverged (24 atoms, 4 k-points, spin-polarised): 7.1 min on 4 vCPUs (Intel Xeon).", "PBEsol+U single point, 2 runs (24 atoms, 4 k-points, spin-polarised): 54 s to 7.0 min each on 4 vCPUs (Intel Xeon).", "PBEsol+U search for the lowest filling of the orbitals (24 atoms, 4 k-points, spin-polarised, light settings): 16 min on 4 vCPUs (Intel Xeon).", "Together these used 40 vCPU-hours."]}}